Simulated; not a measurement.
{"formula": "ErCo6Ge6", "space_group": "P6/mmm", "property": "magnetic ground state among collinear orders", "method": {"name": "r²SCAN", "program": "our DFT code", "known_error": "On metals of V to Ni other than oxides and halides in our tests, it told rightly whether a magnet has a net moment or is an antiferromagnet in 82 of 96, made strong magnets' net moments 14% too large on average, and gave moments to 13 of 22 that have no magnetic order. Its competing phases and elements may have used one too. Put on one zero, their energies agreed within 0.13 meV per atom in nine of ten, but about one magnetic run in fifty ended in another state."}, "notes": ["The moments are spins alone, and a site's is that within a sphere whose radius is about 0.4 of its atom's shortest bond.", "Er is calculated as trivalent, with its 4f electrons held in the core, so their moment and levels are left out. Its PAW file is pslibrary's, regenerated with an added f projector that was set by agreement with VASP.", "r²SCAN puts the magnetic metals Cr, Fe and Co too low in energy beside many of their compounds, so one that has been made can seem unstable, most of all where that element is among its competing phases.", "Plain r²SCAN's moments in the antiferromagnetic metals that we tested were about right where the measured ones are large, but 1 to 2 μB too high where those are about 2 μB or less. Plain r²SCAN also gives moments, small or large, to many metals that have no magnetic order."], "caution": "Some of these results are doubtful; see the notes after them.", "structure": {"cell": {"a": 5.055, "c": 7.765}, "sites": [["Er", "1a", 0, 0, 0], ["Co", "6i", 0.5, 0, 0.2507], ["Ge", "2c", "1/3", "2/3", 0], ["Ge", "2d", "1/3", "2/3", 0.5], ["Ge", "2e", 0, 0, 0.3447]], "relaxed_in": "r²SCAN", "starting_structure": "a calculated one from the Materials Project"}, "values": {"magnetic_order_without_4f_moments": "antiferromagnetic", "kind_of_order_is_decided_in_this_method": true, "net_moment_without_4f_moments_μB_per_formula_unit": 0.0, "site_moments_without_4f_moments_μB": {"Co": [0.8, -0.8, 0.54, -0.54]}, "list_of_orders": [{"order": "the ground state's order (spins opposed in 2/3 of the Co–Co pairs at 2.54 Å, all at 3.91 Å and 2/3 at 4.40 Å)", "energy_meV_per_magnetic_atom": -48}, {"order": "spins opposed in 2/3 of the Co–Co pairs at 2.54 Å, all at 3.91 Å and 1/3 at 4.40 Å", "energy_meV_per_magnetic_atom": -47}, {"order": "spins opposed in all of the Co–Co pairs at 2.54 Å, all at 3.91 Å and all at 4.40 Å (0.8 μB on only 2/3 of the Co)", "energy_meV_per_magnetic_atom": -45}, {"order": "spins opposed in 2/3 of the Co–Co pairs at 2.54 Å, half at 3.91 Å and 1/3 at 4.40 Å (0.3 μB on Co)", "energy_meV_per_magnetic_atom": -36}, {"order": "parallel spins (1.1 μB on Co)", "energy_meV_per_magnetic_atom": 0}]}, "ground_state": {"method": "r²SCAN", "program": "our DFT code", "energy_above_hull_meV_per_atom": 67}, "notes_on_the_results": {"notes": ["By their coarse meshes of k-points, the list's energies can be several meV off.", "Spins are opposed in 2/3 of the Co–Co pairs at 2.53 Å. The spins form alternating (101) layers, 1.9 Å apart.", "This is the lowest state found from 15 collinear starts. The list's distances and energies, per Co, are from rougher runs with fewer k-points, on the structure relaxed from parallel spins. With the two compared states relaxed and with the full k-points, this state lies 52 meV per Co below parallel spins. The list leaves out further states, from −35 up."]}}